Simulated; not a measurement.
{"formula": "AgGaI2Br2", "space_group": "P1", "property": "effective masses", "method": {"name": "r²SCAN+rVV10 without spin–orbit coupling or phonons, as the bare bands' conductivity masses, averaged over each edge's carriers at 300 K", "program": "The DFT code and BoltzTraP2 26.3.1", "known_error": "In our tests against HSE06 with spin–orbit coupling, r²SCAN's mean masses were 8% off for the electrons of 12 semiconductors and 13% off for the holes of nine, which were mostly too light."}, "notes": ["A carrier's mass is the harmonic mean over directions.", "The distance to the next band is the least at one k-point, among the states within 0.1 eV of the edge.", "Spin–orbit coupling on its heavy atoms can change the masses markedly.", "Coordinates of k are in the reciprocal axes of the conventional cell.", "The remaining notes are on the crystal's structure and ground state.", "r²SCAN+rVV10 puts Cu's and Ag's filled d levels too high, so such a compound's gap is typically 1 to 2 eV too narrow, and can close.", "With spin–orbit coupling a gap in r²SCAN+rVV10 is usually too narrow, so it needn't be nearer the real one than the gap without."], "caution": "Some of these results are doubtful; see the notes after them.", "structure": {"cell": {"a": 6.098, "b": 6.067, "c": 7.001, "alpha": 113.86, "beta": 115.18, "gamma": 90.33}, "sites": [["Ag", "1a", 0, 0, 0], ["Ga", "1a", 0.7652, 0.2472, 0.4992], ["I", "1a", 0.4203, 0.8578, 0.2514], ["I", "1a", 0.6145, 0.5844, 0.7451], ["Br", "1a", 0.1245, 0.1552, 0.7387], ["Br", "1a", 0.8608, 0.379, 0.2642]], "relaxed_in": "r²SCAN+rVV10", "starting_structure": "a calculated one from the Open Quantum Materials Database"}, "values": {"electron_mass_mₑ": 0.48, "electron_masses_by_direction_mₑ": {"at 16° from [110]": 0.44, "at 25° from [1−10]": 0.46, "at 16° from [101]": 0.54}, "electron_density_of_states_mass_mₑ": 0.45, "effective_density_of_conduction_states_at_300_K_per_cm3": 7.5e+18, "conduction_bottom_at": "Γ", "distance_to_the_next_conduction_band_eV": 1.44, "hole_mass_mₑ": 2.0, "hole_masses_by_direction_mₑ": {"at 20° from c": 1.4, "at 12° from [1−10]": 2.3, "at 19° from [110]": 2.9}, "hole_density_of_states_mass_mₑ": 3.2, "effective_density_of_valence_states_at_300_K_per_cm3": 1.4e+20, "valence_top_at": "zone-boundary point k = (0.5, 0.5, −0.5)", "distance_to_the_next_valence_band_eV": 0.06}, "ground_state": {"method": "r²SCAN+rVV10", "program": "dft", "energy_above_hull_meV_per_atom": 4, "magnetic_order": "none"}, "notes_on_the_results": {"notes": ["HSE06 puts the valence top at Γ, so the holes' masses may differ from these."]}, "run_times": {"this_property": ["r²SCAN+rVV10 single point with band energies, 5 runs (6 atoms, 48 k-points): from 11 s (bands at 148 k-points) to 20 s (bands at 320 k-points) on 16 vCPUs, summing to 78 s.", "BoltzTraP2, band interpolation and Boltzmann transport (6 atoms, 4 bands, 680 irreducible k-points): 14 s on 4 vCPUs (AMD EPYC).", "Together these used 22 vCPU-minutes."]}}